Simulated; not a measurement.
{"formula": "Ti3Ta2Co2", "space_group": "C2/m", "property": "electric field gradients and quadrupole couplings", "method": {"name": "r²SCAN", "program": "dft", "known_error": "In our tests on 74 crystals, none a known magnet or with a U, 83 quadrupole couplings lay typically 10% from the measured ones, but small ones can be far off, and in four salts with nearly degenerate d orbitals Fe's Mössbauer splittings were mostly 1.6 to 3 times too large."}, "notes": ["The gradients are for atoms at rest. Vzz is the tensor's principal value of largest size. A coupling is the size of eQVzz/h, for the isotope's tabulated quadrupole moment Q (Stone, IAEA, INDC(NDS)-0833, 2021). A site's number counts its element's sites in the structure's order.", "Spin–orbit coupling is left out, which can move the gradients at and beside Ta. In our tests it moved some heavy elements' by next to nothing, and Bi's in Bi₂Se₃ by over half.", "The gradients are those of the magnetic state, whose order, uneven filling of the orbitals or slight distortion can give a site a gradient or an asymmetry that the structure's symmetry forbids. Where it makes a site's atoms differ, the largest is given. An NQR line leaves out the hyperfine field of that order, which would split it.", "The remaining notes are on the crystal's structure and ground state.", "r²SCAN puts the magnetic metals Cr, Fe and Co too low in energy beside many of their compounds, so one that has been made can seem unstable, most of all where that element is among its competing phases.", "r²SCAN can give a metal moments that are too large, or that the real one lacks, and can choose the wrong order."], "caution": "Some of these results are doubtful; see the notes after them.", "values": {"sites": {"Ti1": {"Vzz_1e21_V_per_m2": -1.56, "asymmetry": 0.16, "isotope": "49Ti", "quadrupole_coupling_size_MHz": 9.34, "highest_NQR_line_MHz": 2.0}, "Ti2": {"Vzz_1e21_V_per_m2": -3.01, "asymmetry": 0.28, "isotope": "49Ti", "quadrupole_coupling_size_MHz": 18.0, "highest_NQR_line_MHz": 3.82}, "Ta": {"Vzz_1e21_V_per_m2": -12.2, "asymmetry": 0.6, "isotope": "181Ta", "quadrupole_coupling_size_MHz": 932, "highest_NQR_line_MHz": 192}, "Co": {"Vzz_1e21_V_per_m2": -4.99, "asymmetry": 1.0, "isotope": "59Co", "quadrupole_coupling_size_MHz": 50.7, "highest_NQR_line_MHz": 9.69}}}, "structure": {"cell": {"a": 10.346, "b": 2.955, "c": 7.748, "beta": 115.08}, "sites": [["Ti", "2a", 0, 0, 0], ["Ti", "4i", 0.1101, 0, 0.4445], ["Ta", "4i", 0.3438, 0, 0.1733], ["Co", "4i", 0.3356, 0, 0.762]], "relaxed_in": "r²SCAN", "starting_structure": "a calculated one from the Alexandria database"}, "ground_state": {"method": "r²SCAN", "program": "dft", "energy_above_hull_meV_per_atom": 100, "magnetic_order": "ferromagnetic", "kind_of_order_is_decided_in_this_method": false}, "notes_on_the_results": {"notes": ["By Löwdin's projections, Co's d orbitals hold 7.89 electrons, and dxy + dx²−y² − (dxz + dyz)/2 − dz² is −0.01, with z along the axis of Vzz. These counts move charge from anions to cations, so they compare only between sites with like neighbours, and to about 0.03 electron. A positive imbalance makes Vzz more positive, but uneven p orbitals, which aren't counted, often outweigh it.", "At Ti1, Ti2 and Ta, a coarser mesh of k-points may change the gradient by up to a quarter, or by 0.04 × 10²¹ V/m² where it is small.", "Where the asymmetry is near 1, Vzz's sign and axis say little.", "The remaining notes are on the crystal's structure and ground state.", "The magnetic order is undecided, since the lowest states are too close to rank with confidence."]}, "run_times": {"this_property": ["r²SCAN single point with electric field gradients, 2 runs (7 atoms, spin-polarised): 65 s (1,800 k-points) and 2.7 min (3,888 k-points) on 16 vCPUs (AMD EPYC).", "r²SCAN single point (7 atoms, 864 k-points, spin-polarised): 44 s on 16 vCPUs (AMD EPYC).", "Together these used 72 vCPU-minutes."]}}